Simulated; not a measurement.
{"formula": "C11H11ClN4O2", "space_group": "Cc", "property": "orbital make-up of the electronic states", "method": {"name": "r²SCAN+rVV10, with Löwdin's projections of the states", "program": "our DFT code", "known_error": "In our tests on 61 crystals, our DFT code and VASP agreed within 0.05 eV on a centre and 1 point on a share nine times in ten, but another choice of orbitals often changes a share by 10 to 60% of itself, and typically moves a centre by 0.1 eV, or by 0.3 for an early metal's d and 0.7 for a metal's p."}, "notes": ["Our DFT code projects the states on free atoms' orbitals, made orthogonal by Löwdin's method, and our own script averages over energy, so counts and shares are approximate.", "A shell's centre is the mean energy of the middle 80% of its filled states, over all its element's atoms, and its marks are the means around their 10% and 90% points. Its count includes its share of the bonds, so a formally empty shell has one too.", "Energies are from the valence-band top, and states are counted down to −12 eV. A shell may have gaps between its marks, so its centre is a mean and needn't be a level. Weight in a distant band can pull a mark far out, and the centre too.", "The shares of the highest filled and the lowest empty state are means over any states that are degenerate with them. Those within 0.3 eV can differ, since a flatter band nearby can outweigh that state.", "The rest of the states lies in shells that aren't named, such as most elements' outer s, or in no orbital, as between the atoms.", "The remaining notes are on the crystal's structure and ground state.", "In a crystal of molecules, the gap in r²SCAN+rVV10 was typically 35 to 45% narrower than by G₀W₀ in our tests."], "caution": "Some of these results are doubtful; see the notes after them.", "structure": {"cell": {"a": 12.702, "b": 7.639, "c": 11.716, "beta": 102.71}, "sites": [["C", "4a", 0, 0.0071, 0], ["C", "4a", 0.004, 0.1144, 0.5908], ["C", "4a", 0.0471, 0.0352, 0.4064], ["C", "4a", 0.0552, 0.2738, 0.5884], ["C", "4a", 0.0965, 0.1971, 0.4067], ["C", "4a", 0.103, 0.3177, 0.4962], ["C", "4a", 0.2454, 0.1933, 0.0608], ["C", "4a", 0.2573, 0.3352, 0.8684], ["C", "4a", 0.3173, 0.2808, 0.7759], ["C", "4a", 0.3383, 0.0674, 0.9157], ["C", "4a", 0.4313, 0.1944, 0.4347], ["H", "4a", 0.0447, 0.0563, 0.8359], ["H", "4a", 0.0557, 0.3673, 0.6581], ["H", "4a", 0.1425, 0.4424, 0.4937], ["H", "4a", 0.1644, 0.2481, 0.048], ["H", "4a", 0.171, 0.3523, 0.8309], ["H", "4a", 0.2442, 0.0596, 0.0924], ["H", "4a", 0.2894, 0.4594, 0.908], ["H", "4a", 0.301, 0.2722, 0.1254], ["H", "4a", 0.4067, 0.0434, 0.7699], ["H", "4a", 0.4092, 0.3264, 0.5769], ["H", "4a", 0.4651, 0.417, 0.1617], ["O", "4a", 0.3276, 0.3653, 0.691], ["O", "4a", 0.4699, 0.1833, 0.3463], ["N", "4a", 0.2771, 0.1914, 0.95], ["N", "4a", 0.3582, 0.1183, 0.8083], ["N", "4a", 0.3698, 0.0724, 0.4765], ["N", "4a", 0.4464, 0.3367, 0.5083], ["Cl", "4a", 0.1487, 0.2517, 0.2857]], "relaxed_in": "r²SCAN+rVV10", "starting_structure": "a measured one from the Crystallography Open Database"}, "values": {"filled_shells": {"C 2p": {"electrons_per_atom": 2.6, "centre_eV": -5.64, "lower_mark_eV": -9.7, "upper_mark_eV": -1.7}, "H 1s": {"electrons_per_atom": 0.6, "centre_eV": -6.28, "lower_mark_eV": -10.2, "upper_mark_eV": -3.4}, "O 2p": {"electrons_per_atom": 4.7, "centre_eV": -3.66, "lower_mark_eV": -7.1, "upper_mark_eV": -1.0}, "N 2p": {"electrons_per_atom": 3.6, "centre_eV": -5.28, "lower_mark_eV": -10.6, "upper_mark_eV": -0.7}, "Cl 3p": {"electrons_per_atom": 5.1, "centre_eV": -3.49, "lower_mark_eV": -6.7, "upper_mark_eV": -1.8}}, "shares_within_0.3_eV_of_the_valence_band_top_percent": {"C 2p": 51, "N 2p": 41, "O 2p": 3, "H 1s": 2, "Cl 3p": 2, "the rest": 1}, "shares_within_0.3_eV_of_the_conduction_band_bottom_percent": {"C 2p": 64, "O 2p": 15, "N 2p": 9, "H 1s": 7, "the rest": 4}, "shares_of_the_highest_filled_state_percent": {"N 2p": 50, "C 2p": 45, "H 1s": 2, "O 2p": 1, "Cl 3p": 1, "the rest": 1}, "shares_of_the_lowest_empty_state_percent": {"C 2p": 65, "O 2p": 16, "H 1s": 8, "N 2p": 7, "the rest": 5}}, "ground_state": {"method": "r²SCAN+rVV10", "program": "our DFT code", "energy_above_hull_meV_per_atom": 218, "magnetic_order": "none"}, "notes_on_the_results": {"notes": ["What a shell has below the lowest energy that is counted, as in the 2s bands of N, O and F, is left out, so its count can be short. That limit may run through a band here, so the marks and centres of H 1s and N 2p may depend on it."]}, "run_times": {"this_property": ["Our DFT code, r²SCAN+rVV10 single point with density of states (58 atoms, 48 k-points, 405-point k-mesh for the density of states): 2.0 min on 16 vCPUs (AMD EPYC)."]}}